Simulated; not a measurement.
{"formula": "ZnSnAs2", "space_group": "R3m", "property": "electric field gradients and quadrupole couplings", "method": {"name": "r²SCAN+rVV10", "program": "dft", "known_error": "In our tests on 74 crystals, 83 quadrupole couplings of various elements lay typically 10% from the measured ones, and within 25% four times in five, though small ones can be far off."}, "notes": ["The gradients are for atoms at rest. Vzz is the tensor's principal value of largest size. A coupling is the size of eQVzz/h, for the isotope's tabulated quadrupole moment Q (Stone, IAEA, INDC(NDS)-0833, 2021). A site's number counts its element's sites in the structure's order.", "Spin–orbit coupling is left out, which can move the gradients at and beside Sn. In our tests it moved some heavy elements' by next to nothing, and Bi's in Bi₂Se₃ by over half."], "caution": "Some of these results are doubtful; see the notes after them.", "structure": {"cell": {"a": 4.136, "c": 20.218}, "sites": [["Zn", "3a", 0, 0, 0], ["Sn", "3a", 0, 0, 0.4817], ["As", "3a", 0, 0, 0.355], ["As", "3a", 0, 0, 0.873]], "relaxed_in": "r²SCAN+rVV10", "starting_structure": "a calculated one from the Alexandria database"}, "values": {"sites": {"Zn": {"Vzz_1e21_V_per_m2": 7.18, "asymmetry": 0.0, "isotope": "67Zn", "quadrupole_coupling_size_MHz": 21.2, "highest_NQR_line_MHz": 6.35}, "Sn": {"Vzz_1e21_V_per_m2": -10.3, "asymmetry": 0.0}, "As1": {"Vzz_1e21_V_per_m2": 22.0, "asymmetry": 0.0, "Vzz_axis": "along c (towards a neighbouring Sn)", "isotope": "75As", "quadrupole_coupling_size_MHz": 165, "highest_NQR_line_MHz": 82.7}, "As2": {"Vzz_1e21_V_per_m2": -9.17, "asymmetry": 0.0, "Vzz_axis": "along c (towards a neighbouring Zn)", "isotope": "75As", "quadrupole_coupling_size_MHz": 69.0, "highest_NQR_line_MHz": 34.5}}}, "ground_state": {"method": "r²SCAN+rVV10", "program": "dft", "energy_above_hull_meV_per_atom": 41, "magnetic_order": "none"}, "notes_on_the_results": {"notes": ["By Löwdin's projections, As1's p orbital along the axis of Vzz holds 1.11 electrons, and the two across it 1.56 each on average; As2's p orbital along the axis of Vzz holds 1.41 electrons, and the two across it 1.16 each on average. These counts move charge from anions to cations, so they compare only between sites with like neighbours, and to about 0.03 electron. In our tests such counts followed large changes of a gradient, but not always those of about 10%.", "At Zn and Sn, a coarser mesh of k-points may change the gradient by up to a quarter, or by 0.04 × 10²¹ V/m² where it is small.", "The remaining notes are on the crystal's structure and ground state.", "The crystal lies 41 meV per atom above another structure of this formula, a measured one (COD 2310651) in space group I-42d.", "The ground state's bands, in r²SCAN+rVV10, touch or overlap only slightly, and that functional can close a real gap."]}, "run_times": {"this_property": ["r²SCAN+rVV10 single point with electric field gradients, 2 runs (4 atoms): 15 s (4,000 k-points) and 35 s (10,976 k-points) on 16 vCPUs (AMD EPYC).", "r²SCAN+rVV10 single point (4 atoms, 2,048 k-points): 46 s on 4 vCPUs (AMD EPYC).", "Together these used 16 vCPU-minutes."]}}